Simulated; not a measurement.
{"material": "amorphous Ge₀.₉Zr₀.₁O₂ on monolayer MoS₂", "family": "amorphous insulators on monolayer channels", "design": {"channel": "MoS2", "host": "Ge", "guest": "Zr", "share": 0.1, "nitrogen": 0}, "what": "one cell of amorphous Ge₀.₉Zr₀.₁O₂", "formula": "Zr4Ge34O76", "method": "Quenched from the melt with the learned potential PET-MAD, which also gave the vibrations, and relaxed with its cell in r²SCAN (our DFT code). The gap with vibrations is from one snapshot, so its difference from the gap at rest is noisy. A gap is at Γ. It passes over one filled level for every 20 anions, and up to as many empty ones that are spread over fewer than ten atoms. The optical permittivity is from r²SCAN in VASP.", "check_against_measurements": {"summary": "This method failed its check, against 20 barriers for holes by photoemission on MoS₂ and WS₂ of one or more layers. A change of insulator was 1.31 eV off (root mean square), where 0.5 was allowed and predicting no change gives 1.28. The values were 1.0 eV off, and the worst, one each of TiO₂ and ZnO, 2.5 eV. Three changes of channel on silica were 0.95 eV off, against 0.57. Six conduction edges by internal photoemission were from 0.4 eV too low to 1.4 eV too high. These figures are from before hydrogen was tethered to the anions in the melt. The channel's gap, which the barrier for electrons subtracts, is unchecked, as are the density, the permittivity and the bonds.", "properties": {}}, "caveats": ["By our own rule, a cell is partly crystallised if its cations' strongest Bragg peak is over half a perfect crystal's. Glassy ones have 0.15 to 0.4 of it, and some lie between.", "The hybrid's gaps of these glasses can miss those of real films by about 2 eV either way. Silica's is 9.9 eV against a measured 8.9 (Afanas'ev and Stesmans, 2000)."], "quench_ps": 14.7, "partly_crystallised": false, "density_g_cm3": 3.668, "optical_permittivity_zz": 2.656, "gap_ev": {"r2scan": 3.723, "hse06": 4.891, "dielectric_dependent_pbe0": 6.975, "dielectric_dependent_pbe0_with_vibrations": 6.598}, "cations": {"Ge": {"anions_around": 4.0, "median_bond_angstrom": 1.747}, "Zr": {"anions_around": 5.75, "median_bond_angstrom": 2.02}}, "largest_force_left_ev_angstrom": 0.025, "structure_from_learned_potential": {"lattice_angstrom": [[12.165, 0.0, 0.0], [0.0, 12.165, 0.0], [0.0, 0.0, 12.165]], "sites_fractional": [["O", 0.3057, 0.8911, 0.4501], ["O", 0.4102, 0.2026, 0.7138], ["O", 0.2938, 0.4814, 0.3886], ["O", 0.35, 0.2622, 0.9206], ["Ge", 0.3693, 0.6443, 0.7055], ["Ge", 0.2481, 0.9587, 0.3404], ["Ge", 0.8032, 0.5472, 0.6843], ["Ge", 0.6415, 0.185, 0.483], ["O", 0.1583, 0.0651, 0.3678], ["O", 0.3627, 0.694, 0.351], ["O", 0.2172, 0.0922, 0.8153], ["Ge", 0.7219, 0.167, 0.9741], ["O", 0.5897, 0.6685, 0.4353], ["O", 0.8682, 0.1902, 0.662], ["O", 0.7649, 0.1009, 0.4738], ["Zr", 0.8279, 0.9518, 0.8192], ["Ge", 0.6304, 0.7626, 0.3298], ["O", 0.1115, 0.796, 0.0382], ["O", 0.319, 0.3749, 0.5826], ["Ge", 0.1989, 0.9078, 0.9728], ["O", 0.2193, 0.8717, 0.8359], ["Ge", 0.0592, 0.1365, 0.4411], ["O", 0.3501, 0.9973, 0.6498], ["Ge", 0.8211, 0.5901, 0.9469], ["O", 0.3102, 0.6824, 0.948], ["O", 0.8495, 0.4605, 0.9891], ["Ge", 0.9771, 0.564, 0.2546], ["O", 0.7223, 0.4813, 0.3943], ["O", 0.4627, 0.5159, 0.241], ["O", 0.9639, 0.0635, 0.8101], ["O", 0.4788, 0.5294, 1.0], ["O", 0.9464, 0.8846, 0.1763], ["O", 0.2111, 0.3373, 0.1306], ["Ge", 0.1802, 0.3383, 0.601], ["O", 0.6716, 0.2881, 0.5808], ["O", 0.03, 0.4766, 0.1517], ["O", 0.1791, 0.8738, 0.2429], ["O", 0.4541, 0.878, 0.8202], ["O", 0.7854, 0.0255, 0.2448], ["Ge", 0.6268, 0.5372, 0.484], ["Ge", 0.9737, 0.4759, 0.5155], ["Ge", 0.4649, 0.0886, 0.6465], ["O", 0.0947, 0.6695, 0.8459], ["O", 0.6752, 0.5605, 0.6172], ["O", 0.8346, 0.3533, 0.2346], ["O", 0.9529, 0.1823, 0.3587], ["O", 0.1356, 0.2377, 0.5106], ["O", 0.451, 0.1058, 0.0688], ["Ge", 0.3796, 0.4736, 0.5028], ["O", 0.0119, 0.5124, 0.3831], ["Ge", 0.4666, 0.2318, 0.001], ["Ge", 0.0814, 0.101, 0.874], ["O", 0.8173, 0.963, 0.6562], ["O", 0.2713, 0.5536, 0.7602], ["O", 0.0495, 0.6869, 0.2498], ["O", 0.3604, 0.0087, 0.2639], ["O", 0.8374, 0.5812, 0.2287], ["Ge", 0.3374, 0.0455, 0.1287], ["Ge", 0.574, 0.8835, 0.7316], ["O", 0.9042, 0.5813, 0.586], ["Zr", 0.4293, 0.787, 0.4749], ["Ge", 0.1328, 0.2239, 0.0849], ["O", 0.83, 0.2478, 0.9265], ["Ge", 0.5158, 0.4615, 0.1213], ["O", 0.7318, 0.8532, 0.0928], ["O", 0.399, 0.6055, 0.5691], ["O", 0.0957, 0.0041, 0.9832], ["Ge", 0.8083, 0.311, 0.6211], ["O", 0.5173, 0.4442, 0.4779], ["O", 0.8135, 0.4092, 0.7246], ["O", 0.316, 0.9255, 0.0486], ["Ge", 0.4537, 0.6583, 0.9409], ["Ge", 0.339, 0.5726, 0.2853], ["O", 0.6924, 0.8472, 0.7977], ["O", 0.9996, 0.2302, 0.1333], ["Ge", 0.863, 0.0708, 0.5801], ["O", 0.7673, 0.8084, 0.3239], ["O", 0.1006, 0.229, 0.9425], ["O", 0.2148, 0.1185, 0.1318], ["O", 0.5125, 0.1291, 0.5152], ["Ge", 0.2927, 0.2147, 0.7963], ["Ge", 0.3322, 0.8913, 0.7463], ["Zr", 0.8047, 0.18, 0.2862], ["Ge", 0.8068, 0.8917, 0.2113], ["Ge", 0.0668, 0.8118, 0.1865], ["Ge", 0.1688, 0.4709, 0.1097], ["O", 0.6569, 0.4568, 0.1465], ["O", 0.7546, 0.2044, 0.1145], ["O", 0.4674, 0.3288, 0.106], ["O", 0.611, 0.6905, 0.2063], ["Ge", 0.212, 0.5967, 0.8841], ["O", 0.8883, 0.3605, 0.5101], ["O", 0.7399, 0.0348, 0.93], ["Ge", 0.7497, 0.4672, 0.2547], ["O", 0.1901, 0.2987, 0.7389], ["O", 0.518, 0.7651, 0.0109], ["O", 0.694, 0.6375, 0.9908], ["O", 0.0944, 0.4528, 0.5904], ["O", 0.8248, 0.6204, 0.8049], ["Ge", 0.0107, 0.745, 0.9325], ["O", 0.2463, 0.572, 0.1748], ["O", 0.9249, 0.6674, 0.0144], ["O", 0.3129, 0.7715, 0.6641], ["O", 0.593, 0.2226, 0.9345], ["Zr", 0.879, 0.3199, 0.064], ["O", 0.6585, 0.229, 0.3488], ["O", 0.5257, 0.8225, 0.6098], ["Ge", 0.6447, 0.7412, 0.0754], ["O", 0.9394, 0.8439, 0.8684], ["O", 0.1707, 0.4895, 0.9674], ["O", 0.4806, 0.6455, 0.7977], ["O", 0.58, 0.0291, 0.7075], ["O", 0.9957, 0.044, 0.5322], ["O", 0.5339, 0.8587, 0.3678]]}, "structure_after_r2scan": {"lattice_angstrom": [[11.931, -0.34, -0.367], [-0.34, 12.949, -0.09], [-0.367, -0.09, 11.889]], "sites_fractional": [["O", 0.3156, 0.8858, 0.4455], ["O", 0.4086, 0.1843, 0.6992], ["O", 0.285, 0.492, 0.3747], ["O", 0.3572, 0.239, 0.9182], ["Ge", 0.3482, 0.6489, 0.6983], ["Ge", 0.247, 0.9604, 0.3476], ["Ge", 0.8126, 0.5352, 0.69], ["Ge", 0.6327, 0.1675, 0.4791], ["O", 0.1385, 0.0329, 0.3877], ["O", 0.3765, 0.6899, 0.3358], ["O", 0.212, 0.085, 0.8027], ["Ge", 0.7324, 0.1645, 0.9744], ["O", 0.6069, 0.6768, 0.4429], ["O", 0.8643, 0.2032, 0.6747], ["O", 0.7683, 0.1088, 0.4784], ["Zr", 0.8261, 0.952, 0.8243], ["Ge", 0.6433, 0.762, 0.3337], ["O", 0.1101, 0.8059, 0.0373], ["O", 0.3247, 0.3877, 0.5774], ["Ge", 0.1942, 0.9188, 0.9805], ["O", 0.2127, 0.8762, 0.8445], ["Ge", 0.0619, 0.1308, 0.4425], ["O", 0.3396, 0.9825, 0.6554], ["Ge", 0.8242, 0.5854, 0.9591], ["O", 0.3012, 0.6747, 0.9437], ["O", 0.8443, 0.4637, 0.003], ["Ge", 0.9884, 0.5674, 0.2594], ["O", 0.7222, 0.4895, 0.3966], ["O", 0.4589, 0.5097, 0.2332], ["O", 0.9611, 0.0608, 0.7998], ["O", 0.4672, 0.5252, 0.9902], ["O", 0.9545, 0.8814, 0.1871], ["O", 0.2245, 0.3627, 0.1], ["Ge", 0.1904, 0.3289, 0.5909], ["O", 0.6598, 0.2738, 0.5733], ["O", 0.0327, 0.4778, 0.1594], ["O", 0.1885, 0.8758, 0.239], ["O", 0.4488, 0.8674, 0.8281], ["O", 0.7898, 0.0188, 0.2441], ["Ge", 0.6317, 0.5495, 0.4822], ["Ge", 0.9738, 0.463, 0.5164], ["Ge", 0.4591, 0.0701, 0.6478], ["O", 0.0822, 0.6825, 0.8327], ["O", 0.685, 0.564, 0.6209], ["O", 0.8257, 0.3567, 0.2435], ["O", 0.9576, 0.1737, 0.35], ["O", 0.1598, 0.2316, 0.4891], ["O", 0.4611, 0.1225, 0.0984], ["Ge", 0.3721, 0.488, 0.4972], ["O", 0.017, 0.517, 0.392], ["Ge", 0.4778, 0.2256, 0.0067], ["Ge", 0.0845, 0.0974, 0.8702], ["O", 0.8021, 0.9789, 0.6595], ["O", 0.2444, 0.5604, 0.7454], ["O", 0.061, 0.6879, 0.2518], ["O", 0.3519, 0.0342, 0.2839], ["O", 0.8453, 0.5777, 0.2309], ["Ge", 0.3363, 0.0699, 0.1443], ["Ge", 0.5652, 0.8817, 0.7405], ["O", 0.9207, 0.5606, 0.5988], ["Zr", 0.4349, 0.7874, 0.4626], ["Ge", 0.1468, 0.2437, 0.0738], ["O", 0.8312, 0.2577, 0.9337], ["Ge", 0.5125, 0.4623, 0.1125], ["O", 0.7353, 0.8464, 0.0929], ["O", 0.3822, 0.6153, 0.5614], ["O", 0.0955, 0.0109, 0.9854], ["Ge", 0.7996, 0.3088, 0.6191], ["O", 0.5113, 0.468, 0.4741], ["O", 0.804, 0.4043, 0.7238], ["O", 0.3154, 0.9565, 0.0582], ["Ge", 0.4444, 0.6488, 0.9375], ["Ge", 0.3422, 0.5731, 0.272], ["O", 0.6891, 0.8498, 0.8059], ["O", 0.0172, 0.2616, 0.1257], ["Ge", 0.8639, 0.0852, 0.5993], ["O", 0.7815, 0.8153, 0.3321], ["O", 0.1108, 0.2218, 0.9303], ["O", 0.2245, 0.1515, 0.1419], ["O", 0.5094, 0.0986, 0.514], ["Ge", 0.2971, 0.1981, 0.7862], ["Ge", 0.3218, 0.8814, 0.7511], ["Zr", 0.7967, 0.1662, 0.2893], ["Ge", 0.8138, 0.8926, 0.216], ["Ge", 0.0695, 0.8072, 0.1882], ["Ge", 0.1615, 0.4799, 0.0935], ["O", 0.657, 0.4702, 0.1426], ["O", 0.7654, 0.1988, 0.1203], ["O", 0.4801, 0.3317, 0.0968], ["O", 0.623, 0.686, 0.2104], ["Ge", 0.1902, 0.6022, 0.8705], ["O", 0.8762, 0.3559, 0.5046], ["O", 0.7566, 0.0403, 0.9369], ["Ge", 0.7533, 0.4693, 0.2574], ["O", 0.2039, 0.2851, 0.7283], ["O", 0.518, 0.749, 0.0127], ["O", 0.6982, 0.6371, 0.9896], ["O", 0.0952, 0.4255, 0.589], ["O", 0.8372, 0.6068, 0.8142], ["Ge", 0.0049, 0.7479, 0.9258], ["O", 0.2466, 0.5804, 0.1557], ["O", 0.9348, 0.6698, 0.0199], ["O", 0.289, 0.7671, 0.67], ["O", 0.5963, 0.2036, 0.9345], ["Zr", 0.88, 0.3316, 0.0781], ["O", 0.6427, 0.2, 0.3395], ["O", 0.5162, 0.8216, 0.6131], ["Ge", 0.6512, 0.7324, 0.0764], ["O", 0.934, 0.8452, 0.87], ["O", 0.1315, 0.5048, 0.951], ["O", 0.4668, 0.6439, 0.7922], ["O", 0.5722, 0.0192, 0.7231], ["O", 0.9977, 0.069, 0.5538], ["O", 0.5471, 0.852, 0.3632]]}, "run_times": ["r²SCAN and HSE06 on the channel in our DFT code, 2 runs (3 to 12 atoms): 8 to 30 s each on 16 vCPUs (AMD EPYC, Intel Xeon).", "melt, quench and vibrations of the glass with PET-MAD, 6 runs (114 atoms): 2,086 to 2,244 s each on 4 vCPUs (AMD EPYC).", "r²SCAN relaxation of the glass in our DFT code, 6 runs (114 atoms): 181 to 609 s each on 16 vCPUs (AMD EPYC, Intel Xeon).", "levels of the glass in our DFT code, once with HSE06 and twice with dielectric-dependent PBE0, 6 runs (114 atoms): 412 to 1,887 s each on 16 vCPUs (AMD EPYC, Intel Xeon).", "melt and quench of the film with PET-MAD, 16 runs (135 atoms): 2,010 to 2,545 s each on 4 vCPUs (AMD EPYC).", "relaxation of the sheet on the film with PET-MAD and D3, 16 runs (171 atoms): 427 to 682 s each on 4 vCPUs (AMD EPYC).", "r²SCAN+rVV10 relaxation of the stack in our DFT code, 16 runs (171 atoms): 68 to 166 s each on 16 vCPUs (AMD EPYC, Intel Xeon)."]}